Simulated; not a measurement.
{"formula": "Cu3NiSe4", "space_group": "P-43m", "property": "orbital make-up of the electronic states", "method": {"name": "r²SCAN, with Löwdin's projections of the states", "program": "our DFT code", "known_error": "In our tests on 61 crystals, our DFT code and VASP agreed within 0.05 eV on a centre and 1 point on a share nine times in ten, but another choice of orbitals often changes a share by 10 to 60% of itself, and typically moves a centre by 0.1 eV, or by 0.3 for an early metal's d and 0.7 for a metal's p."}, "notes": ["Our DFT code projects the states on free atoms' orbitals, made orthogonal by Löwdin's method, and our own script averages over energy, so counts and shares are approximate.", "A shell's centre is the mean energy of the middle 80% of its filled states, over all its element's atoms, and its marks are the means around their 10% and 90% points. Its count includes its share of the bonds, so a formally empty shell has one too.", "Energies are from the Fermi level, and states are counted down to −12 eV, or −17 for Se 4p. A shell may have gaps between its marks, so its centre is a mean and needn't be a level. Weight in a distant band can pull a mark far out, and the centre too.", "Densities of states are of both spins, and are converged to about 5%, except beside narrow peaks and in dips. Those at the Fermi level are averaged over about 0.1 eV, so beside a steep edge they take in its tail.", "The rest of the states lies in shells that aren't named, such as most elements' outer s, or in no orbital, as between the atoms. Most metals' empty p shells aren't projected on, so their neighbours' counts and shares take in part of that weight.", "These states are calculated without spin–orbit coupling, which would split Se 4p.", "The remaining notes are on the crystal's structure and ground state.", "Without a U, r²SCAN can turn an insulating sulfide or selenide with moments into a metal, as r²SCAN did GaV₄S₈ in our tests, though most such metals had no gap in HSE06 either.", "r²SCAN can give a metal moments that are too large, or that the real one lacks, and can choose the wrong order."], "caution": "The crystal's structure or ground state is in some doubt; see the notes after the results.", "structure": {"cell": {"a": 5.42}, "sites": [["Cu", "3c", 0, 0.5, 0.5], ["Ni", "1a", 0, 0, 0], ["Se", "4e", 0.2444, 0.2444, 0.2444]], "relaxed_in": "r²SCAN", "starting_structure": "a calculated one from the Alexandria database"}, "values": {"filled_shells": {"Cu 3d": {"electrons_per_atom": 9.6, "centre_eV": -2.56, "lower_mark_eV": -4.0, "upper_mark_eV": -1.2}, "Ni 3d": {"electrons_per_atom": 8.6, "centre_eV": -2.29, "lower_mark_eV": -4.2, "upper_mark_eV": -0.6}, "Se 4p": {"electrons_per_atom": 4.7, "centre_eV": -3.38, "lower_mark_eV": -5.2, "upper_mark_eV": -0.5}}, "states_at_the_fermi_level_per_eV_per_atom": 0.79, "mean_states_per_eV_per_atom_in_ranges_from_the_fermi_level": {"−1.5 to 0 eV": 0.96, "−0.3 to 0 eV": 0.89, "0 to 0.3 eV": 0.58, "0 to 1.5 eV": 0.42}, "shares_at_the_fermi_level_percent": {"Se 4p": 54, "Cu 3d": 25, "Ni 3d": 17, "the rest": 5}, "states_at_the_fermi_level_per_eV_per_atom_of_its_element": {"Cu 3d": 0.52, "Ni 3d": 1.04, "Se 4p": 0.85}}, "ground_state": {"method": "r²SCAN", "program": "our DFT code", "energy_above_hull_meV_per_atom": 47, "magnetic_order": "antiferromagnetic"}, "notes_on_the_results": {"notes": ["Within 1.5 eV of the Fermi level the density of states, per eV and atom and averaged over about 0.1 eV, is highest (1.18) at −1.00 eV. It stays above half of that from −2.73 to +0.13 eV, which reaches beyond those 1.5 eV. Within 1.5 eV of the Fermi level it is lowest (0.056) at the upper end of that range.", "The remaining notes are on the crystal's structure and ground state.", "In its magnetic order, a distortion strains the crystal by up to 1.1%, which is averaged out in the structure that is given."]}, "run_times": {"this_property": ["Our DFT code, r²SCAN single point with density of states (16 atoms, 175 k-points, 972-point k-mesh for the density of states, spin-polarised): 84 s on 16 vCPUs (AMD EPYC)."]}}